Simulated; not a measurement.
{"formula": "Th2N2Te", "space_group": "I4/mmm", "property": "lattice thermal conductivity", "of": {"temperature_K": 300}, "method": {"name": "the phonons' Boltzmann equation with three-phonon, four-phonon and isotope scattering, and wave-like tunnelling between branches, on forces from r²SCAN", "program": "The DFT code, phono3py 4.13 and FourPhonon 1.3, with our own scripts for the force constants", "known_error": "In our test of r²SCAN near 300 K on 44 crystals that are bonded in three dimensions, it lay typically 13% above single crystals' measured values and 50% above polycrystals', and one in ten was off by a factor of 2."}, "notes": ["The conductivity is a mean over directions, for the perfect lattice as it is at 0 K, whether or not that survives to this temperature.", "The force constants were fitted to the forces in 102 randomly displaced supercells, with Born charges found by perturbation theory with r²SCAN.", "The strongest bonds set the cubic forces' share, which says little of a loosely held atom.", "The carriers' medians are weighted by the heat that each mode carries, and that of the free path needn't be the product of the other two. These medians follow whichever modes still carry the heat, so more scattering can raise them.", "The carriers' speed along a direction is only its part that way, and the figures that name no direction are of the mean.", "Branches are counted from the lowest at each wavevector.", "The phonons' mesh has 2,890 wavevectors, and a listed mode's share of the heat is that of all its equivalent wavevectors together. The modes nearest Γ also stand for the longer waves that the mesh misses, so their shares, and those of the lowest frequencies, depend on the mesh.", "Tunnelling between branches is in the conductivity, and is left out of the shares of the heat and of the medians.", "The grains' walls are taken to scatter every phonon. The values by axis within one grain include tunnelling.", "The crystal is taken as perfectly ordered, and any mixing of its elements on one kind of site, as in a solid solution, would usually lower the conductivity, and greatly if their masses differ widely.", "Wavevectors q are in the reciprocal axes of the conventional cell.", "The vibrations are calculated without spin–orbit coupling, which can shift them with such heavy atoms.", "The remaining notes are on the crystal's structure and ground state.", "The gap in r²SCAN is typically 20 to 30% too narrow, by our tests.", "With spin–orbit coupling a gap in r²SCAN is usually too narrow, so it needn't be nearer the real one than the gap without."], "structure": {"cell": {"a": 4.103, "c": 13.177}, "sites": [["Th", "4e", 0, 0, 0.3364], ["N", "4d", 0, 0.5, 0.25], ["Te", "2a", 0, 0, 0]], "relaxed_in": "r²SCAN", "starting_structure": "a measured one from the Crystallography Open Database"}, "values": {"conductivity_W_per_m_K": 11, "conductivity_by_axis_W_per_m_K": {"a": 14, "b": 14, "c": 2.8}, "isotopically_pure_conductivity_W_per_m_K": 11, "conductivity_in_100_nm_grains_W_per_m_K": 7.8, "conductivity_by_axis_within_one_100_nm_grain_W_per_m_K": {"a": 11, "b": 11, "c": 1.8}, "frequency_below_which_heat_is_carried_in_100_nm_grains_cm-1": {"50%": 88, "90%": 421}, "percent_of_heat_by_the_lowest_three_branches_in_100_nm_grains": 42, "lattice_thermal_diffusivity_mm2_per_s": 6.6, "isochoric_heat_capacity_MJ_per_m3_K": 1.59, "heat_carriers": {"median_free_path_nm": 20, "median_speed_km_per_s": 2.2, "median_lifetime_ps": 12, "percent_of_heat_capacity_that_carries_half_the_heat": 10.0}, "heat_carriers_along_the_best_direction": {"median_speed_km_per_s": 1.8, "median_lifetime_ps": 11, "percent_of_heat_capacity_that_carries_half_the_heat": 6.9}, "heat_carriers_along_the_worst_direction": {"median_speed_km_per_s": 1.5, "median_lifetime_ps": 21, "percent_of_heat_capacity_that_carries_half_the_heat": 0.55}, "frequency_below_which_heat_is_carried_cm-1": {"50%": 74, "90%": 405}, "percent_of_heat_by_frequency_cm-1": {"0 to 50": 28, "50 to 100": 36, "100 to 150": 11, "150 to 200": 3, "200 to 250": 0, "250 to 300": 0, "300 to 350": 1, "350 to 400": 10, "400 to 450": 6, "over 450": 5}, "percent_of_heat_by_branch": {"1": 12, "2": 24, "3": 16, "4": 7, "5": 3, "6": 5, "7 to 15": 32}, "modes_that_carry_the_most_heat": [{"branch": 3, "at": "q = (1/17, 0, 0)", "equivalent_wavevectors": 4, "frequency_cm-1": 22, "speed_km_per_s": 4.5, "lifetime_ps": 160, "percent_of_heat": 3.0}, {"branch": 2, "at": "q = (1/17, 1/17, 0)", "equivalent_wavevectors": 4, "frequency_cm-1": 19, "speed_km_per_s": 2.7, "lifetime_ps": 350, "percent_of_heat": 2.1}, {"branch": 2, "at": "q = (1/17, 0, 1/5)", "equivalent_wavevectors": 8, "frequency_cm-1": 16, "speed_km_per_s": 2.5, "lifetime_ps": 110, "percent_of_heat": 1.1}, {"branch": 2, "at": "q = (1/17, 0, 0)", "equivalent_wavevectors": 4, "frequency_cm-1": 14, "speed_km_per_s": 2.9, "lifetime_ps": 120, "percent_of_heat": 1.0}, {"branch": 3, "at": "q = (2/17, 0, 0)", "equivalent_wavevectors": 4, "frequency_cm-1": 42, "speed_km_per_s": 4.1, "lifetime_ps": 70, "percent_of_heat": 0.8}, {"branch": 3, "at": "q = (2/17, 0, 1/5)", "equivalent_wavevectors": 8, "frequency_cm-1": 43, "speed_km_per_s": 4.0, "lifetime_ps": 39, "percent_of_heat": 0.8}, {"branch": 2, "at": "q = (2/17, 1/17, 0)", "equivalent_wavevectors": 8, "frequency_cm-1": 30, "speed_km_per_s": 2.7, "lifetime_ps": 75, "percent_of_heat": 0.7}, {"branch": 3, "at": "q = (0, 0, 1/5)", "equivalent_wavevectors": 2, "frequency_cm-1": 18, "speed_km_per_s": 3.5, "lifetime_ps": 110, "percent_of_heat": 0.7}], "heat_capacity_weighted_anharmonic_linewidth_percent_of_frequency": 0.94, "cubic_forces_at_classical_thermal_displacements_percent_of_harmonic": 12, "four_phonon_percent_of_heat_carrying_phonons_scattering": 14, "tunnelling_percent_of_conductivity": 1}, "ground_state": {"method": "r²SCAN", "program": "dft", "energy_above_hull_meV_per_atom": 0, "magnetic_order": "none"}, "notes_on_the_results": {"notes": ["The conductivity would be 24% higher without four-phonon scattering, and 6% lower in the relaxation-time approximation.", "Our own correction for the longest sound waves, which phono3py's mesh samples poorly, gives 4% of the conductivity.", "By the fitted force constants, the lowest optical mode at Γ is 60 cm⁻¹, moving the atoms mostly perpendicular to c, with 79% of its kinetic energy on Te and 20% on Th; and the lowest mode of the waves that double the cell, at the zone-boundary point q = (0, 0, 1), is 24 cm⁻¹, moving the atoms mostly perpendicular to c, with 95% of its kinetic energy on Th. Under 40 cm⁻¹ the fit can be off by tens of cm⁻¹, and can hide a weak instability. A mode can be low because its atoms are heavy, so these shares needn't show which atom is held most loosely.", "A separate calculation of its harmonic spectrum, by frozen waves, found no imaginary mode at its own wavevectors."]}, "run_times": {"this_property": ["Drawing of randomly displaced supercells: 1 s on 4 vCPUs (Intel Xeon).", "r²SCAN single point, 106 runs: from 12 s (20 atoms, 6 k-points) to 42 s (25 atoms, 12 k-points) on 4 vCPUs, summing to 38 min.", "r²SCAN DFPT permittivity and Born charges with their ground state (5 atoms, 147 k-points, further k-points of its own for the field's response): 34 s on 4 vCPUs (AMD EPYC).", "phono3py and FourPhonon, phonon Boltzmann transport with three-phonon scattering and randomly sampled four-phonon processes, after a fit of force constants to given forces (5 atoms, 2,890 three-phonon q-points): 3.3 min on 16 vCPUs (AMD EPYC).", "Together these used 3.5 vCPU-hours."]}}